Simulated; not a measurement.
{"material": "amorphous SiO₂/largely crystalline HfO₂ with an oxide layer of 50% Be and 50% Ce", "family": "dipole layers between amorphous silica and largely crystalline hafnia", "design": {"dopant": "Be", "codopant": "Ce", "share": 50}, "added_cations_1e14_per_cm2": {"Be": 3.63, "Ce": 3.63}, "method": "Learned potentials made this structure. NEP89 quenched the two films, and PET-MAD relaxed them, and then, with every mass set to 25 u, melted the middle of the stack at 5000 K, held it at 3200 K for 4.5 ps, cooled it to 1400 K in 9 ps and then to 100 K, and relaxed it. r²SCAN at 500 eV (PAW, Γ point, dipole correction) then relaxed it for up to 12 steps, towards 0.12 eV/Å. Atoms tagged 0 stayed where the potentials put them, and those tagged 2 moved as one body. The undoped stacks' and crystalline oxides' values were calculated beforehand in the DFT code, with the same PAW files. A threshold shift is the vacuum step of a blank, which is the same stack with a layer of HfO₂, less this stack's.", "check_against_measurements": "This method missed its check: for six elements, differences between mean shifts were 0.32 V off, where 0.25 was allowed and predicting no change gives 0.44. That supports a large change's direction, and not its size. The other quantities are unchecked. No measured shift was compared for Be. No measured shift was compared for Ce.", "limits": "There is no silicon channel, gate metal or fixed charge, and the layer was put at the interface by hand. The potentials have no explicit long-range electrostatics. PET-MAD's energies favour large dipoles more than r²SCAN's do, so it probably exaggerates differences between layers. The slab's free faces can set its gap. The melt's height is fixed by an assumed volume for each oxide, which the added thickness mostly repeats.", "note": "This is one small glass. Its step scatters from glass to glass by 0.6 to 1.2 V, depending on the layer, so only the mean of many is a prediction. A state's shares are as the DFT code divides it among the atoms, and another division would give other shares.", "zero_of_the_shifts": "The blank only adds HfO₂ to HfO₂, which should shift nothing, yet its vacuum step lies 0.26 ± 0.05 V from that of the stack with no layer, for an unknown cause. So the zero of these shifts is unsure by about that much, and those from the blank were mostly more negative than the measured ones.", "threshold_shift_of_all_cells_V": {"mean": -0.338, "standard_error": 0.061, "cells": 125, "mean_from_the_stack_with_no_layer": -0.088}, "r2SCAN": {"vacuum_step_hafnia_less_silica_eV": -1.9, "slab_gap_eV": 1.724, "highest_filled_state_shares": {"Si": 0.01, "O": 0.95, "Hf": 0.04, "Ce": 0.0, "Be": 0.0}, "lowest_empty_state_shares": {"Si": 0.0, "O": 0.04, "Hf": 0.0, "Ce": 0.96, "Be": 0.0}, "threshold_shift_V": 0.206, "largest_force_left_eV_per_angstrom": 0.111, "dopants": {"Be": {"effective_coordination_number": 2.89, "oxygen_bond_angstrom": 1.574, "share_of_its_oxygens_on_Si": 0.64, "share_of_its_oxygens_on_Hf": 0.45}, "Ce": {"effective_coordination_number": 4.69, "oxygen_bond_angstrom": 2.209, "share_of_its_oxygens_on_Si": 0.63, "share_of_its_oxygens_on_Hf": 0.53}}, "Si_O_Si_bridges": 37, "oxygens_on_one_Si": 23, "O_O_bonds": 0}, "structure_from_the_learned_potentials": {"cell_angstrom": [10.5, 10.5, 29.0], "elements": "Si O O O O O Si O O O O O Si Si O Si O O O Si O O O Si O Si Si Si O O Si Si O Si Si Si O O O Si Si O Si O O Si O O O O O Si O Si O O O O Si O Si O Si O O O O O O O O O O O O O O O Hf Hf O O O O O Hf Hf Hf Hf O O O O O O O Hf O Hf Hf O Hf O Hf Hf O O O O O Hf O O O O O O Hf O O O Hf O O Hf Hf O Hf O O Hf O Hf Hf O Hf O O O O O O Hf Hf Ce Be Ce O O Ce Ce O O Be O O O Be Be O O O O O", "tags": "11011111001111111000010010000111011000100000100000101010101000101110011111122212122121211121221121222221222111211212211212111112221221221112221111111111111111111111", "positions_angstrom": [[0.45, 1.813, 11.814], [9.625, 2.586, 15.286], [5.498, 1.942, 7.987], [2.939, 4.877, 12.735], [1.722, 0.85, 11.732], [3.367, 6.784, 10.787], [2.271, 6.412, 9.681], [1.429, 5.193, 10.456], [8.62, 5.064, 6.887], [3.021, 6.167, 8.193], [5.556, 4.903, 13.42], [7.202, 2.018, 15.989], [6.13, 8.713, 11.218], [8.096, 3.091, 15.159], [7.784, 4.599, 15.687], [10.174, 6.967, 16.724], [6.168, 8.557, 9.585], [2.45, 4.68, 5.984], [6.457, 4.384, 8.216], [3.416, 8.642, 6.448], [3.221, 0.674, 7.627], [8.116, 5.935, 9.479], [1.993, 8.897, 7.244], [6.089, 3.212, 7.164], [8.826, 6.704, 11.87], [8.752, 9.887, 7.509], [2.376, 6.126, 6.678], [6.188, 8.374, 7.999], [5.011, 3.895, 6.161], [3.797, 1.56, 10.076], [3.314, 8.251, 15.146], [6.433, 3.787, 12.647], [9.232, 0.253, 6.209], [7.668, 6.002, 11.041], [1.454, 4.942, 12.067], [0.744, 7.982, 7.77], [3.233, 3.182, 7.979], [9.786, 8.64, 7.681], [1.12, 7.533, 9.302], [7.53, 5.58, 8.003], [8.826, 3.444, 6.788], [0.48, 1.343, 7.827], [0.002, 1.269, 6.267], [3.533, 9.895, 5.418], [0.746, 6.166, 12.931], [3.462, 3.5, 6.38], [7.404, 2.807, 6.317], [4.726, 8.61, 7.381], [8.807, 0.345, 8.828], [3.287, 2.171, 5.473], [4.064, 9.687, 15.255], [3.953, 1.818, 8.528], [10.065, 7.185, 15.114], [2.821, 0.724, 6.02], [0.835, 3.381, 12.397], [9.991, 2.781, 5.86], [5.726, 2.43, 12.133], [9.069, 2.975, 8.33], [10.348, 1.332, 16.124], [6.768, 6.92, 7.581], [9.789, 1.638, 8.887], [0.836, 6.633, 6.84], [0.512, 7.515, 13.836], [7.237, 9.408, 7.335], [6.222, 0.39, 14.066], [10.226, 1.999, 10.379], [9.838, 0.99, 12.724], [3.229, 7.18, 5.767], [1.272, 0.677, 5.506], [7.28, 4.481, 11.457], [4.74, 8.601, 12.119], [6.268, 6.862, 11.409], [9.083, 5.42, 19.993], [6.36, 5.711, 19.667], [8.803, 1.854, 19.859], [10.101, 5.405, 23.533], [2.043, 5.411, 23.572], [7.612, 3.663, 21.764], [2.281, 2.023, 18.36], [0.896, 0.155, 23.153], [3.623, 1.805, 19.934], [10.138, 3.654, 21.576], [2.045, 8.904, 23.573], [8.913, 3.67, 17.867], [4.845, 5.417, 23.514], [10.24, 0.08, 19.423], [3.476, 8.91, 22.038], [10.075, 3.596, 19.498], [2.439, 5.398, 17.83], [0.952, 8.988, 20.064], [4.847, 1.916, 23.516], [7.626, 9.02, 11.966], [10.138, 7.157, 21.576], [4.886, 7.162, 21.556], [1.372, 0.111, 18.141], [6.139, 1.987, 19.599], [8.729, 5.412, 22.06], [1.789, 6.86, 19.154], [8.728, 1.913, 22.06], [0.896, 7.157, 23.155], [7.614, 7.164, 21.765], [6.136, 0.165, 23.148], [4.845, 8.914, 23.512], [1.958, 8.734, 18.243], [0.897, 3.656, 23.155], [2.358, 0.157, 21.754], [4.885, 3.66, 21.56], [3.723, 3.62, 17.983], [3.718, 5.339, 19.967], [4.51, 6.118, 17.616], [6.138, 3.664, 23.147], [1.928, 8.23, 14.214], [3.784, 8.962, 19.608], [7.285, 5.414, 23.577], [1.358, 3.947, 18.713], [2.36, 3.66, 21.758], [10.101, 8.913, 23.532], [7.974, 7.106, 19.307], [9.458, 0.965, 17.491], [2.047, 1.906, 23.572], [3.862, 0.748, 17.611], [6.138, 7.164, 23.145], [5.921, 10.478, 11.132], [10.142, 8.731, 13.064], [4.837, 7.077, 19.381], [4.423, 6.512, 12.509], [1.311, 2.083, 16.433], [3.477, 1.909, 22.041], [7.288, 1.916, 23.582], [7.61, 0.166, 21.766], [5.156, 3.869, 19.439], [7.285, 8.916, 23.578], [3.476, 5.412, 22.04], [4.964, 0.32, 19.233], [2.357, 7.16, 21.753], [8.728, 8.915, 22.059], [8.802, 8.875, 19.924], [0.769, 1.832, 19.747], [4.24, 7.105, 14.435], [4.884, 0.163, 21.559], [10.105, 1.906, 23.529], [10.136, 0.153, 21.573], [7.558, 2.015, 18.086], [5.228, 0.751, 15.877], [7.36, 0.826, 12.491], [8.411, 4.893, 17.072], [2.462, 3.156, 14.617], [7.633, 3.089, 13.593], [2.978, 4.819, 15.793], [3.898, 0.59, 11.94], [5.207, 4.668, 16.094], [0.006, 0.1, 15.114], [8.681, 6.467, 17.409], [10.302, 10.274, 13.659], [2.83, 7.846, 16.661], [6.324, 0.349, 17.631], [6.367, 8.225, 18.943], [0.981, 7.487, 20.392], [8.866, 8.145, 12.258], [0.074, 8.314, 17.502], [6.36, 3.765, 17.799], [0.668, 5.731, 16.916], [3.245, 1.569, 13.719], [4.597, 2.674, 15.537]]}, "structure_after_r2SCAN": {"cell_angstrom": [10.5, 10.5, 29.0], "elements": "Si O O O O O Si O O O O O Si Si O Si O O O Si O O O Si O Si Si Si O O Si Si O Si Si Si O O O Si Si O Si O O Si O O O O O Si O Si O O O O Si O Si O Si O O O O O O O O O O O O O O O Hf Hf O O O O O Hf Hf Hf Hf O O O O O O O Hf O Hf Hf O Hf O Hf Hf O O O O O Hf O O O O O O Hf O O O Hf O O Hf Hf O Hf O O Hf O Hf Hf O Hf O O O O O O Hf Hf Ce Be Ce O O Ce Ce O O Be O O O Be Be O O O O O", "tags": "11011111001111111000010010000111011000100000100000101010101000101110011111122212122121211121221121222221222111211212211212111112221221221112221111111111111111111111", "positions_angstrom": [[0.55, 1.774, 11.766], [9.951, 2.513, 14.994], [5.498, 1.942, 7.987], [3.112, 4.75, 12.567], [1.808, 0.793, 11.747], [3.384, 6.802, 10.772], [2.292, 6.416, 9.659], [1.514, 5.126, 10.364], [8.62, 5.064, 6.887], [3.021, 6.167, 8.193], [5.729, 4.761, 13.271], [7.522, 2.026, 15.751], [6.274, 8.626, 11.19], [8.433, 3.055, 14.895], [8.164, 4.577, 15.39], [10.484, 6.963, 16.53], [6.176, 8.474, 9.577], [2.45, 4.68, 5.984], [6.457, 4.384, 8.216], [3.416, 8.642, 6.448], [3.221, 0.674, 7.627], [8.226, 5.952, 9.417], [1.993, 8.897, 7.244], [6.089, 3.212, 7.164], [8.971, 6.597, 11.84], [8.752, 9.887, 7.509], [2.376, 6.126, 6.678], [6.188, 8.374, 7.999], [5.011, 3.895, 6.161], [3.836, 1.524, 10.076], [3.587, 8.129, 14.977], [6.623, 3.669, 12.48], [9.232, 0.253, 6.209], [7.817, 5.934, 10.978], [1.597, 4.859, 11.961], [0.744, 7.982, 7.77], [3.233, 3.182, 7.979], [9.786, 8.64, 7.681], [1.13, 7.535, 9.309], [7.53, 5.58, 8.003], [8.826, 3.444, 6.788], [0.48, 1.343, 7.827], [0.002, 1.269, 6.267], [3.533, 9.895, 5.418], [0.946, 6.089, 12.832], [3.462, 3.5, 6.38], [7.404, 2.807, 6.317], [4.726, 8.61, 7.381], [8.807, 0.345, 8.828], [3.287, 2.171, 5.473], [4.37, 9.533, 15.128], [3.953, 1.818, 8.528], [10.322, 7.241, 14.939], [2.821, 0.724, 6.02], [0.97, 3.319, 12.323], [9.991, 2.781, 5.86], [5.903, 2.315, 12.002], [9.069, 2.975, 8.33], [10.689, 1.292, 15.868], [6.768, 6.92, 7.581], [9.789, 1.638, 8.887], [0.836, 6.633, 6.84], [0.771, 7.488, 13.658], [7.237, 9.408, 7.335], [6.544, 0.259, 13.936], [10.28, 1.986, 10.363], [9.94, 0.907, 12.631], [3.229, 7.18, 5.767], [1.272, 0.677, 5.506], [7.423, 4.394, 11.283], [4.896, 8.504, 12.102], [6.411, 6.774, 11.36], [9.474, 5.441, 19.709], [6.745, 5.732, 19.413], [9.163, 1.868, 19.582], [10.495, 5.429, 23.255], [2.438, 5.434, 23.294], [8.006, 3.686, 21.486], [2.628, 2.023, 18.109], [1.29, 0.179, 22.875], [3.991, 1.831, 19.66], [10.532, 3.678, 21.298], [2.439, 8.928, 23.294], [9.284, 3.651, 17.579], [5.239, 5.44, 23.236], [10.586, 0.074, 19.153], [3.87, 8.933, 21.76], [10.438, 3.609, 19.215], [2.774, 5.428, 17.566], [1.33, 9.004, 19.824], [5.241, 1.94, 23.238], [7.808, 8.928, 11.843], [10.532, 7.18, 21.298], [5.28, 7.185, 21.277], [1.708, 0.103, 17.868], [6.496, 2.003, 19.308], [9.123, 5.436, 21.782], [2.109, 6.849, 18.916], [9.122, 1.936, 21.782], [1.29, 7.181, 22.876], [8.008, 7.188, 21.486], [6.53, 0.188, 22.87], [5.239, 8.938, 23.234], [2.31, 8.738, 18.03], [1.291, 3.68, 22.877], [2.752, 0.18, 21.476], [5.279, 3.684, 21.281], [4.098, 3.627, 17.714], [4.094, 5.363, 19.683], [4.891, 6.111, 17.338], [6.532, 3.687, 22.869], [2.232, 8.153, 13.984], [4.153, 8.961, 19.34], [7.679, 5.438, 23.299], [1.724, 3.949, 18.434], [2.754, 3.684, 21.479], [10.495, 8.936, 23.254], [8.356, 7.122, 19.04], [9.786, 0.938, 17.215], [2.441, 1.93, 23.294], [4.183, 0.719, 17.369], [6.532, 7.188, 22.866], [6.029, 10.367, 11.069], [10.39, 8.672, 12.854], [5.241, 7.084, 19.1], [4.571, 6.405, 12.383], [1.631, 2.082, 16.18], [3.871, 1.933, 21.762], [7.682, 1.94, 23.304], [8.004, 0.19, 21.488], [5.514, 3.878, 19.165], [7.679, 8.939, 23.3], [3.87, 5.435, 21.762], [5.32, 0.328, 18.979], [2.751, 7.183, 21.475], [9.122, 8.939, 21.78], [9.172, 8.908, 19.657], [1.121, 1.841, 19.462], [4.496, 6.945, 14.31], [5.278, 0.186, 21.281], [10.499, 1.93, 23.25], [10.53, 0.176, 21.295], [7.915, 2.017, 17.822], [5.516, 0.681, 15.662], [7.566, 0.746, 12.287], [8.739, 4.868, 16.8], [2.806, 3.078, 14.405], [7.891, 3.008, 13.353], [3.284, 4.736, 15.552], [3.997, 0.395, 11.848], [5.558, 4.635, 15.85], [0.406, 0.04, 14.892], [8.992, 6.434, 17.152], [10.554, 10.194, 13.474], [3.057, 7.684, 16.46], [6.654, 0.331, 17.378], [6.755, 8.23, 18.63], [1.319, 7.494, 20.139], [9.062, 8.058, 12.145], [0.38, 8.29, 17.343], [6.754, 3.825, 17.542], [0.978, 5.721, 16.665], [3.568, 1.338, 13.686], [4.929, 2.627, 15.316]]}, "run_times": ["melt and quench of 2 cells with the learned potential PET-MAD, 64 runs (164 atoms): 2,115 to 5,025 s each on 4 vCPUs (AMD EPYC, Intel Xeon).", "r²SCAN relaxation, 128 runs (164 atoms): 393 to 2,494 s each on 16 vCPUs (AMD EPYC, Intel Xeon).", "HSE06 single point, 4 runs (164 atoms): 397 to 763 s each on 16 vCPUs (AMD EPYC)."]}